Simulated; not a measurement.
{"material": "amorphous SiO₂/largely crystalline HfO₂ with an oxide layer of 75% Y and 25% Mo", "family": "dipole layers between amorphous silica and largely crystalline hafnia", "design": {"dopant": "Y", "codopant": "Mo", "share": 25}, "added_cations_1e14_per_cm2": {"Mo": 1.81, "Y": 5.44}, "method": "Learned potentials made this structure. NEP89 quenched the two films, and PET-MAD relaxed them, and then, with every mass set to 25 u, melted the middle of the stack at 5000 K, held it at 3200 K for 4.5 ps, cooled it to 1400 K in 9 ps and then to 100 K, and relaxed it. r²SCAN at 500 eV (PAW, Γ point, dipole correction) then relaxed it for up to 12 steps, towards 0.12 eV/Å. Atoms tagged 0 stayed where the potentials put them, and those tagged 2 moved as one body. The undoped stacks' and crystalline oxides' values were calculated beforehand in the DFT code, with the same PAW files. A threshold shift is the vacuum step of a blank, which is the same stack with a layer of HfO₂, less this stack's.", "check_against_measurements": "This method missed its check: for six elements, differences between mean shifts were 0.32 V off, where 0.25 was allowed and predicting no change gives 0.44. That supports a large change's direction, and not its size. The other quantities are unchecked. No measured shift was compared for Mo. Measured with Y alone, in other stacks: −0.14 V for 0.1 nm of its oxide, and −0.22 V for 0.7 nm (Zheng et al., IEEE Transactions on Electron Devices, 2022).", "limits": "There is no silicon channel, gate metal or fixed charge, and the layer was put at the interface by hand. The potentials have no explicit long-range electrostatics. PET-MAD's energies favour large dipoles more than r²SCAN's do, so it probably exaggerates differences between layers. The slab's free faces can set its gap. The melt's height is fixed by an assumed volume for each oxide, which the added thickness mostly repeats.", "note": "This is one small glass. Its step scatters from glass to glass by 0.6 to 1.2 V, depending on the layer, so only the mean of many is a prediction. A state's shares are as the DFT code divides it among the atoms, and another division would give other shares.", "zero_of_the_shifts": "The blank only adds HfO₂ to HfO₂, which should shift nothing, yet its vacuum step lies 0.26 ± 0.05 V from that of the stack with no layer, for an unknown cause. So the zero of these shifts is unsure by about that much, and those from the blank were mostly more negative than the measured ones.", "threshold_shift_of_all_cells_V": {"mean": -0.419, "standard_error": 0.08, "cells": 128, "mean_from_the_stack_with_no_layer": -0.154}, "r2SCAN": {"vacuum_step_hafnia_less_silica_eV": -0.681, "slab_gap_eV": 2.865, "highest_filled_state_shares": {"O": 0.95, "Si": 0.0, "Hf": 0.05, "Y": 0.0, "Mo": 0.0}, "lowest_empty_state_shares": {"O": 0.39, "Si": 0.0, "Hf": 0.03, "Y": 0.02, "Mo": 0.56}, "threshold_shift_V": -1.16, "largest_force_left_eV_per_angstrom": 0.092, "dopants": {"Mo": {"effective_coordination_number": 4.05, "oxygen_bond_angstrom": 1.803, "share_of_its_oxygens_on_Si": 0.0, "share_of_its_oxygens_on_Hf": 0.56}, "Y": {"effective_coordination_number": 5.19, "oxygen_bond_angstrom": 2.263, "share_of_its_oxygens_on_Si": 0.26, "share_of_its_oxygens_on_Hf": 0.63}}, "Si_O_Si_bridges": 44, "oxygens_on_one_Si": 7, "O_O_bonds": 0}, "structure_from_the_learned_potentials": {"cell_angstrom": [10.5, 10.5, 30.0], "elements": "O Si O Si O O Si Si O Si O Si O O O O Si O O O O Si Si O O O Si O O O O O Si O O O O Si O O O O Si O O Si Si Si O O O Si O O Si O O O O O O Si Si O O O O O Si Si Si Si O Hf O O Hf O O O Hf Hf O O O Hf O Hf O Hf O O Hf O O O O Hf O O O O O Hf Hf O O Hf Hf O O Hf Hf O Hf O O Hf O O O O O O O O Hf O Hf O Hf O O O O O O Hf O O O Hf Hf Hf O O O O O Y O O Y Y O O Y O Y Mo O O Y O O Mo O", "tags": "00111000011111000101011110011001010101110110101111110011011000000000001111222222211212111121222212111111212122222222212111122221112212121111211111111111111111111111111", "positions_angstrom": [[10.264, 2.8, 5.528], [2.263, 7.018, 7.073], [3.745, 6.121, 13.038], [7.67, 0.394, 12.151], [4.172, 7.306, 10.737], [3.798, 2.827, 8.318], [10.419, 5.594, 7.568], [8.931, 3.667, 6.037], [3.517, 6.931, 6.07], [4.758, 7.147, 12.236], [5.773, 1.934, 9.756], [4.597, 3.011, 9.703], [7.807, 4.465, 11.766], [4.768, 10.311, 10.901], [2.628, 7.058, 8.653], [5.298, 7.05, 7.894], [6.586, 6.3, 8.486], [9.064, 10.402, 12.813], [7.691, 7.498, 8.551], [8.661, 6.689, 10.782], [1.378, 5.684, 6.89], [0.204, 10.297, 12.813], [4.833, 10.114, 12.535], [9.008, 2.653, 10.024], [0.624, 0.092, 11.25], [4.754, 1.205, 6.376], [3.985, 2.627, 6.713], [7.357, 10.449, 10.581], [0.674, 8.941, 13.504], [5.816, 10.239, 8.347], [1.142, 0.468, 6.159], [4.522, 8.577, 12.971], [9.658, 3.0, 8.599], [3.725, 0.581, 13.224], [2.437, 2.69, 6.165], [1.137, 5.826, 13.581], [10.167, 6.987, 8.345], [7.32, 5.876, 11.232], [4.239, 4.002, 10.788], [6.375, 10.367, 12.98], [7.506, 3.908, 5.251], [1.742, 8.428, 10.618], [5.943, 0.303, 9.865], [3.308, 9.922, 7.469], [1.035, 0.988, 13.687], [5.055, 7.336, 6.306], [0.659, 9.491, 10.064], [9.056, 7.513, 9.43], [6.415, 5.621, 9.913], [7.645, 1.994, 12.164], [9.651, 8.901, 9.953], [2.304, 5.407, 12.52], [1.452, 8.335, 6.565], [1.031, 9.946, 8.565], [2.638, 7.152, 10.234], [2.55, 3.878, 12.955], [5.306, 8.948, 6.083], [1.998, 5.872, 11.008], [6.322, 6.707, 12.229], [5.923, 6.235, 5.441], [10.247, 4.506, 8.751], [1.723, 9.815, 7.144], [6.281, 4.722, 6.012], [6.855, 5.044, 7.502], [4.933, 3.802, 6.084], [8.547, 2.899, 7.42], [9.44, 5.187, 6.347], [0.447, 2.175, 8.014], [0.943, 2.064, 6.444], [4.836, 10.209, 7.041], [2.583, 0.874, 14.364], [8.669, 3.102, 11.581], [9.799, 3.689, 18.831], [9.416, 9.99, 20.125], [0.583, 6.312, 24.686], [0.578, 8.753, 24.747], [9.333, 2.366, 24.324], [2.329, 6.361, 22.727], [4.079, 6.31, 24.684], [2.33, 1.113, 22.743], [2.329, 7.607, 24.316], [0.318, 7.804, 18.264], [7.93, 2.594, 20.676], [9.33, 9.086, 22.934], [7.687, 5.099, 21.143], [5.832, 2.365, 24.325], [1.895, 6.452, 18.901], [5.886, 5.756, 20.423], [2.668, 10.211, 15.48], [9.722, 5.04, 16.995], [5.827, 6.365, 22.726], [10.285, 8.077, 20.338], [0.582, 4.948, 23.209], [2.33, 3.831, 22.927], [7.581, 8.754, 24.749], [0.581, 3.51, 24.743], [7.549, 10.216, 20.934], [9.33, 7.609, 24.317], [5.152, 9.782, 18.88], [3.044, 5.864, 15.828], [2.217, 0.469, 18.591], [9.591, 6.241, 18.667], [1.377, 2.6, 20.344], [9.094, 6.48, 20.59], [4.08, 10.2, 23.225], [4.021, 10.204, 21.158], [9.333, 6.361, 22.73], [7.783, 3.01, 18.748], [7.582, 10.201, 23.227], [5.832, 3.836, 22.93], [7.582, 1.068, 24.702], [2.331, 2.363, 24.325], [0.58, 10.2, 23.226], [9.334, 3.831, 22.925], [7.584, 4.948, 23.206], [0.584, 1.066, 24.702], [4.078, 8.752, 24.745], [9.832, 2.87, 20.881], [4.082, 1.066, 24.7], [6.021, 4.049, 19.298], [4.195, 1.983, 20.075], [9.453, 9.285, 18.256], [6.807, 9.931, 16.415], [5.832, 9.09, 22.937], [7.584, 3.51, 24.74], [5.831, 1.117, 22.743], [5.83, 7.608, 24.316], [8.613, 4.934, 15.204], [3.379, 6.75, 17.541], [0.045, 6.824, 16.405], [4.08, 4.947, 23.208], [2.329, 9.086, 22.934], [7.772, 4.65, 17.501], [9.331, 1.112, 22.744], [4.131, 5.072, 21.103], [7.579, 6.313, 24.68], [4.982, 6.547, 18.77], [5.708, 0.53, 20.363], [0.138, 4.87, 21.085], [0.675, 10.428, 21.111], [4.08, 3.509, 24.741], [2.435, 0.859, 20.61], [3.529, 9.991, 17.323], [4.6, 2.967, 18.329], [7.312, 7.307, 19.93], [4.498, 8.3, 16.861], [8.06, 2.0, 16.869], [0.376, 3.578, 16.321], [2.784, 3.726, 18.3], [3.982, 4.143, 14.725], [9.992, 3.174, 12.438], [6.04, 4.779, 14.251], [0.899, 2.282, 18.04], [0.702, 3.41, 14.082], [9.741, 1.316, 19.367], [6.372, 1.551, 18.615], [6.422, 8.196, 18.014], [6.653, 6.75, 16.163], [1.489, 7.554, 14.892], [6.505, 1.146, 16.467], [4.559, 1.297, 16.998], [6.158, 1.749, 14.916], [2.2, 4.775, 20.248], [2.675, 2.344, 15.04], [2.04, 8.401, 17.269], [6.882, 5.076, 15.773], [5.411, 3.985, 16.594]]}, "structure_after_r2SCAN": {"cell_angstrom": [10.5, 10.5, 30.0], "elements": "O Si O Si O O Si Si O Si O Si O O O O Si O O O O Si Si O O O Si O O O O O Si O O O O Si O O O O Si O O Si Si Si O O O Si O O Si O O O O O O Si Si O O O O O Si Si Si Si O Hf O O Hf O O O Hf Hf O O O Hf O Hf O Hf O O Hf O O O O Hf O O O O O Hf Hf O O Hf Hf O O Hf Hf O Hf O O Hf O O O O O O O O Hf O Hf O Hf O O O O O O Hf O O O Hf Hf Hf O O O O O Y O O Y Y O O Y O Y Mo O O Y O O Mo O", "tags": "00111000011111000101011110011001010101110110101111110011011000000000001111222222211212111121222212111111212122222222212111122221112212121111211111111111111111111111111", "positions_angstrom": [[10.264, 2.8, 5.528], [2.263, 7.018, 7.073], [3.798, 6.046, 12.994], [7.71, 0.347, 12.129], [4.194, 7.285, 10.723], [3.798, 2.827, 8.318], [10.419, 5.594, 7.568], [8.931, 3.667, 6.037], [3.517, 6.931, 6.07], [4.791, 7.095, 12.216], [5.735, 1.898, 9.802], [4.596, 3.005, 9.704], [7.838, 4.429, 11.748], [4.806, 10.21, 10.879], [2.628, 7.058, 8.653], [5.298, 7.05, 7.894], [6.586, 6.3, 8.486], [9.104, 10.355, 12.791], [7.691, 7.498, 8.551], [8.684, 6.664, 10.768], [1.378, 5.684, 6.89], [0.241, 10.224, 12.8], [4.877, 10.034, 12.511], [9.019, 2.626, 10.017], [0.667, 0.055, 11.246], [4.754, 1.205, 6.376], [3.985, 2.627, 6.713], [7.389, 10.436, 10.551], [0.703, 8.854, 13.467], [5.816, 10.239, 8.347], [1.142, 0.468, 6.159], [4.544, 8.511, 12.972], [9.658, 3.0, 8.599], [3.765, 0.514, 13.162], [2.437, 2.69, 6.165], [1.213, 5.72, 13.544], [10.167, 6.987, 8.345], [7.352, 5.843, 11.226], [4.287, 4.047, 10.753], [6.422, 10.278, 12.94], [7.506, 3.908, 5.251], [1.741, 8.379, 10.614], [5.958, 0.274, 9.868], [3.308, 9.922, 7.469], [1.08, 0.899, 13.676], [5.055, 7.336, 6.306], [0.676, 9.46, 10.059], [9.059, 7.509, 9.428], [6.441, 5.613, 9.908], [7.67, 1.948, 12.16], [9.659, 8.892, 9.955], [2.376, 5.309, 12.477], [1.452, 8.335, 6.565], [1.031, 9.946, 8.565], [2.658, 7.118, 10.233], [2.625, 3.777, 12.895], [5.306, 8.948, 6.083], [2.041, 5.817, 10.983], [6.36, 6.685, 12.218], [5.923, 6.235, 5.441], [10.247, 4.506, 8.751], [1.723, 9.815, 7.144], [6.281, 4.722, 6.012], [6.855, 5.044, 7.502], [4.933, 3.802, 6.084], [8.547, 2.899, 7.42], [9.44, 5.187, 6.347], [0.447, 2.175, 8.014], [0.943, 2.064, 6.444], [4.836, 10.209, 7.041], [2.639, 0.774, 14.322], [8.693, 3.06, 11.578], [9.84, 3.434, 18.728], [9.519, 9.736, 20.023], [0.693, 6.066, 24.554], [0.687, 8.508, 24.616], [9.442, 2.12, 24.193], [2.438, 6.115, 22.595], [4.188, 6.065, 24.552], [2.439, 0.868, 22.611], [2.438, 7.361, 24.184], [0.48, 7.578, 18.195], [8.013, 2.333, 20.536], [9.439, 8.84, 22.802], [7.784, 4.863, 20.982], [5.941, 2.12, 24.193], [2.091, 6.3, 18.82], [5.986, 5.614, 20.317], [2.732, 10.081, 15.397], [9.814, 4.846, 16.921], [5.936, 6.119, 22.595], [10.429, 7.846, 20.253], [0.692, 4.702, 23.077], [2.439, 3.586, 22.796], [7.69, 8.508, 24.618], [0.69, 3.264, 24.612], [7.643, 9.993, 20.809], [9.439, 7.364, 24.186], [5.288, 9.633, 18.754], [3.186, 5.682, 15.747], [2.325, 0.255, 18.477], [9.833, 5.974, 18.619], [1.47, 2.379, 20.228], [9.217, 6.257, 20.489], [4.189, 9.954, 23.094], [4.146, 10.007, 21.028], [9.442, 6.116, 22.599], [7.788, 2.94, 18.661], [7.691, 9.956, 23.096], [5.941, 3.59, 22.798], [7.691, 0.822, 24.57], [2.44, 2.118, 24.194], [0.689, 9.954, 23.094], [9.443, 3.586, 22.794], [7.693, 4.702, 23.075], [0.693, 0.821, 24.57], [4.188, 8.506, 24.614], [9.918, 2.613, 20.749], [4.191, 0.82, 24.569], [6.034, 3.902, 19.198], [4.277, 1.798, 19.966], [9.521, 8.994, 18.169], [6.946, 9.869, 16.332], [5.941, 8.844, 22.806], [7.693, 3.265, 24.608], [5.94, 0.872, 22.611], [5.939, 7.362, 24.184], [8.715, 4.752, 15.132], [3.543, 6.605, 17.432], [0.164, 6.622, 16.337], [4.189, 4.702, 23.077], [2.438, 8.84, 22.803], [7.851, 4.639, 17.473], [9.44, 0.867, 22.613], [4.235, 4.889, 20.979], [7.688, 6.067, 24.548], [5.141, 6.431, 18.656], [5.824, 0.373, 20.25], [0.24, 4.63, 20.97], [0.802, 10.175, 20.995], [4.189, 3.263, 24.61], [2.532, 0.642, 20.494], [3.663, 9.828, 17.215], [4.64, 2.79, 18.231], [7.472, 7.122, 19.82], [4.64, 8.157, 16.728], [8.109, 1.999, 16.76], [0.446, 3.379, 16.244], [2.83, 3.528, 18.197], [4.108, 3.988, 14.649], [10.019, 3.116, 12.424], [6.134, 4.672, 14.174], [0.973, 2.058, 17.94], [0.776, 3.321, 14.041], [9.904, 1.032, 19.28], [6.443, 1.433, 18.487], [6.586, 8.068, 17.894], [6.785, 6.636, 16.034], [1.555, 7.453, 14.843], [6.587, 1.073, 16.363], [4.635, 1.144, 16.884], [6.207, 1.65, 14.806], [2.298, 4.581, 20.149], [2.76, 2.234, 14.995], [2.168, 8.219, 17.146], [6.99, 4.949, 15.695], [5.535, 3.824, 16.518]]}, "run_times": ["melt and quench of 2 cells with the learned potential PET-MAD, 64 runs (167 atoms): 3,238 to 5,527 s each on 4 vCPUs (AMD EPYC, Intel Xeon).", "r²SCAN relaxation, 128 runs (167 atoms): 131 to 953 s each on 16 vCPUs (AMD EPYC, Intel Xeon).", "HSE06 single point, 4 runs (167 atoms): 482 to 805 s each on 16 vCPUs (AMD EPYC, Intel Xeon)."]}